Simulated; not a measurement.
{"formula": "Eu2LuS3", "space_group": "P-3m1", "property": "band gap", "method": {"name": "HSE06, without phonons or spin–orbit coupling", "program": "dft", "known_error": "In our tests HSE06 left no gap in two magnets that are measured to have one of about 1 eV or more."}, "notes": ["The calculation keeps the crystal's symmetry, so it could miss a gap that needs orbitals or charges to order, or atoms to pair.", "The remaining notes are on the crystal's structure and ground state.", "r²SCAN puts Eu's filled 4f levels too high, which narrows the gap of a compound of divalent Eu or closes it, and its volume can be 5% too small.", "r²SCAN can choose the wrong magnetic order in a metal."], "caution": "The crystal's structure or ground state is in some doubt; see the notes after the results.", "structure": {"cell": {"a": 3.991, "c": 9.945}, "sites": [["Eu", "2d", "1/3", "2/3", 0.3278], ["Lu", "1a", 0, 0, 0], ["S", "1b", 0, 0, 0.5], ["S", "2d", "1/3", "2/3", 0.8525]], "relaxed_in": "r²SCAN", "starting_structure": "a calculated one from the Open Quantum Materials Database"}, "values": {"band_gap_eV": 0.0}, "ground_state": {"method": "r²SCAN", "program": "dft", "energy_above_hull_meV_per_atom": 6, "band_gap_eV": 0.0, "magnetic_order": "antiferromagnetic", "kind_of_order_is_decided_in_this_method": false}, "notes_on_the_results": {"notes": ["The remaining notes are on the crystal's structure and ground state.", "The magnetic order is undecided, since the lowest states are too close to rank with confidence."]}, "run_times": {"this_property": ["HSE06 single point with band energies (12 atoms, 98 k-points, bands at 9 k-points, spin-polarised): 3.5 min on 16 vCPUs (Intel Xeon).", "HSE06 single point with band energies (12 atoms, 98 k-points, bands at 9 k-points, spin-polarised): 79 s on 32 vCPUs (Intel Xeon).", "PBEsol+U single point, 2 runs (12 atoms, 16 k-points, spin-polarised): 10 s each on 4 vCPUs (Intel Xeon).", "PBEsol+U search for the lowest filling of the orbitals (12 atoms, 16 k-points, spin-polarised, light settings): 39 s on 4 vCPUs (Intel Xeon).", "Together these used 1.7 vCPU-hours."]}}